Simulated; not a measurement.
{"formula": "Li2Mg2(SO4)3", "space_group": "Pbcn", "property": "point defect", "of": {"defect": "interstitial Mg"}, "method": {"name": "r²SCAN supercell at one k-point, searched from several starting structures in PBEsol, corrected for its size, and set against HSE06's band edges", "program": "VASP 6.6.1, with our DFT code for the band edges and the permittivity, and pydefect 0.10.1 for the correction"}, "notes": ["Charges from +2 to 0 were calculated, in a supercell of 76 atoms whose images lie 8.6 Å apart. There, at one mean-value k-point, away from Γ, VASP relaxed eight defect structures with PBEsol, and then, with r²SCAN, the best at each charge that the defect held. A relaxation stops, often at its first step in the second functional, once it is predicted to gain under 4 meV more in the first or 8 meV in the second, and that gain is counted. One that runs out of steps may have up to 50 meV left. The size correction (after Kumagai and Oba) uses a static permittivity of 5.2 to 5.5 by axis.", "The remaining notes are on the crystal's structure and ground state.", "The gap in r²SCAN is typically 20 to 30% too narrow, by our tests."], "caution": "Some of these results are doubtful; see the notes after them.", "structure": {"cell": {"a": 12.143, "b": 8.56, "c": 8.707}, "sites": [["Li", "8d", 0.1808, 0.2146, 0.2233], ["Mg", "8d", 0.1106, 0.2542, 0.5417], ["S", "4c", 0, 0.4528, 0.25], ["S", "8d", 0.1484, 0.1049, 0.8953], ["O", "8d", 0.0353, 0.1483, 0.9305], ["O", "8d", 0.0629, 0.4535, 0.6412], ["O", "8d", 0.0786, 0.3491, 0.332], ["O", "8d", 0.16, 0.0672, 0.3925], ["O", "8d", 0.1819, 0.1671, 0.7432], ["O", "8d", 0.2226, 0.1697, 0.015]], "relaxed_in": "r²SCAN", "starting_structure": "a measured one from the Crystallography Open Database"}, "values": {"host_band_gap_eV": 7.77, "stable_charges": [2, 0], "further_charges_may_be_stable": true, "transition_levels": [{"charges": "+2/0", "above_valence_band_eV": 5.91, "below_conduction_band_eV": 1.86}], "formation_energy_with_fermi_level_at_valence_band_top_eV": {"+2": -4.37, "+1": 1.69, "0": 7.46}, "formation_energy_with_fermi_level_in_mid_gap_eV": 3.4, "growth_for_these_energies": {"favours_the_defect": "most", "chemical_potentials_from_elements_at_0_K_eV": {"Mg": -3.67}, "in_equilibrium_with": ["elemental S", "solid Li₂SO₄ from the Materials Project", "solid MgO from the Materials Project"]}, "opposite_growth": {"chemical_potentials_from_elements_at_0_K_eV": {"Mg": -6.53}, "in_equilibrium_with": ["O₂ gas at 1000 K and 1 bar", "solid Li₂S₂O₇ from the Materials Project", "solid MgS₂O₇ from the Materials Project"], "adds_to_formation_energy_eV": 2.86}, "capture_of_a_carrier": {"charge_before": 0, "captures": "hole", "zero_phonon_line_eV": 5.77, "relaxation_energy_eV": 1.88, "mean_phonon_energy_meV": null, "huang_rhys_factor": null, "classical_barrier_to_nonradiative_capture_eV": null, "emission_peak_if_radiative_eV": 3.89, "emission_width_at_300_K_eV": 0.85}}, "ground_state": {"method": "r²SCAN", "program": "our DFT code", "energy_above_hull_meV_per_atom": 0, "magnetic_order": "none"}, "notes_on_the_results": {"notes": ["Aligned by the mean electrostatic potential, HSE06's valence-band top lies 0.87 eV below r²SCAN's, and its conduction-band bottom 0.40 eV above r²SCAN's, whose gap is 6.50 eV with the supercell's settings. Unless it is said below, a deep level stays put while those edges move, so its depth changes by that edge's shift.", "The level (+2/0) takes more than one electron at once (negative U), and there the charge +1 lies 0.14 eV higher.", "At a charge of +2, it has 5 O at 1.99 to 2.30 Å, and one Li atom has moved 1.5 Å away from it. At a charge of 0, it has 3 O at 2.11 to 2.19 Å, and 2 O atoms have moved 1.3 to 1.4 Å off their sites.", "From its element at 0 K, whatever else that would form, it costs 3.67 eV less.", "At a charge of 0 the defect can capture a hole from the valence-band top, which frees 5.77 eV. The atoms then rearrange, by 35.2 amu^½ Å in mass-weighted distance, and give 1.88 eV to phonons, so the emission peaks at 3.89 eV. Of that relaxation, 0.54 eV is the correction for the cell's size, mostly for the ions' polarisation beyond it. The motion and its forces are only those within the cell. An atom moves by 1.5 Å or more, so that distance is too long if a like site lies nearer. By the forces that set off that motion, the phonons' mean energy is 53 meV, and so the Huang–Rhys factor is 35. That makes the band 0.75 eV wide at half its height in the cold, and 0.85 eV at 300 K. The two states' parabolas cross 2.0 eV up, which is the classical barrier to capture without light. Any error in HSE06's gap passes into these energies. This capture is at the level (+1/0), 5.77 eV above the valence-band top and 2.00 eV below the conduction-band bottom. That isn't among the levels above, since the state at a charge of +1 misses being stable by 0.14 eV where it comes nearest. In that state, with one unpaired electron and 43% of the atoms' spin on one Mg, it has 5 O at 2.13 to 2.58 Å, and one Li atom has moved 1.5 Å away from it. One pair of parabolas doesn't describe so long a move, so the phonons' energy, the Huang–Rhys factor and the barrier can't be trusted. The hole is taken from its band's edge, though by this method it first traps itself in this crystal, by 1.05 eV, which would lower the zero-phonon line by as much. In our tests in GaN, this method's emission peaks were 0.15 to 0.9 eV too low.", "No run was made at a negative charge, since the search stops where PBEsol shows no level of the defect's own for more electrons, so such a state isn't ruled out.", "O₂ is taken as no richer than at 1000 K and 1 bar, and all else is at 0 K. With the Fermi level less than 2.18 eV above the valence-band top its energy is below zero, so it would form until it had pushed the Fermi level back.", "The size correction reaches 1.5 eV, so the energy at a charge of +2 is less sure. Only its likeliest places were calculated, so a lower one may have been missed. Only the nearest neighbours are listed, so longer bonds may be left out. HSE06 often makes so wide a gap too narrow, by a few tenths of an eV or, in the widest, by over 2 eV, so levels may lie further from one edge or both than is given, and one just inside the true gap may be missed. The edges' error also passes into the formation energies of charged states, and of those with a shallow or localised carrier."], "on_the_method": {"known_error": "This sort of defect wasn't checked systematically, but donors' levels deeper than 0.1 eV were 0.4 eV from measured ones on average, and anion vacancies' 0.6 eV; formation energies were 0.5 eV off for Schottky and Frenkel pairs, nearly all in halides, and a like calculation of neutral oxygen vacancies was 0.8 eV off."}}, "run_times": {"this_property": ["Our DFT code, r²SCAN single point (76 atoms, 18 k-points): 9 s on 16 vCPUs (AMD EPYC).", "Our DFT code, HSE06 single point (76 atoms, 8 k-points): 5.8 min on 32 vCPUs (Intel Xeon).", "Our DFT code, r²SCAN single point with band energies (76 atoms, 24 k-points, bands at 4 k-points): 12 s on 16 vCPUs (AMD EPYC).", "Our DFT code, r²SCAN DFPT Γ-point phonons, permittivity and Born charges with their ground state (76 atoms, 18 k-points, further k-points of its own for the field's response): 9.7 min on 16 vCPUs (Intel Xeon).", "pydefect, finite-size charge corrections, 10 runs: 2 to 3 s each on 4 vCPUs (AMD EPYC), summing to 24 s.", "Its runs, timed or not, include those on the perfect crystal, and any on an element, but not those behind its hull of competing phases."]}}